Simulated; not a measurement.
{"formula": "LaMg2In", "space_group": "P4/mmm", "property": "plasma frequency and Fermi velocity", "method": {"name": "r²SCAN", "program": "The DFT code and BoltzTraP2 26.3.1", "known_error": "In our tests on 28 metals, its plasma frequencies missed the measured ones by 13% in the median and were mostly too high, most of all in the magnets Fe and FeSn, at 1.7 and 2.6 times the measured."}, "notes": ["BoltzTraP2 interpolated the bands from 448 irreducible k-points. The sums over the Fermi surface are at 300 K, without spin–orbit coupling. The plasma frequency is Drude's, unscreened. All electrons are taken to have one mean free path λ, which isn't calculated. Correlations that make electrons heavier are left out."], "structure": {"cell": {"a": 4.706, "c": 4.943}, "sites": [["La", "1a", 0, 0, 0], ["Mg", "2e", 0, 0.5, 0.5], ["In", "1c", 0.5, 0.5, 0]], "relaxed_in": "r²SCAN", "starting_structure": "a calculated one from the Alexandria database"}, "values": {"plasma_frequency_eV": 3.84, "rms_fermi_velocity_1e5_m_per_s": 5.12, "resistivity_times_mean_free_path_1e-16_ohm_m2": 17.7, "lowest_plasma_frequency_eV": 3.51, "highest_plasma_frequency_eV": 3.99, "resistivity_times_mean_free_path_along_best_axis_1e-16_ohm_m2": 16.2, "resistivity_times_mean_free_path_along_worst_axis_1e-16_ohm_m2": 21.5}, "ground_state": {"method": "r²SCAN", "program": "dft", "energy_above_hull_meV_per_atom": 104, "magnetic_order": "none"}, "notes_on_the_results": {"notes": ["The plasma frequency is 3.99 eV in the ab plane and 3.51 along c, with a root mean square of 3.84. On their own k-mesh, these sums have 0.59 states per eV and atom at the Fermi level.", "The resistivity times λ is 16.2 × 10⁻¹⁶ Ω m² in the ab plane and 21.5 along c, with a harmonic mean of 17.7."]}, "run_times": {"this_property": ["r²SCAN single point with band energies, 5 runs (4 atoms, 392 k-points): from 11 s (bands at 320 k-points) to 26 s (bands at 448 k-points) on 4 vCPUs (Intel Xeon), summing to 95 s.", "BoltzTraP2, band interpolation and Boltzmann transport, 3 runs (4 atoms, 5 bands): from 9 s (75 irreducible k-points) to 11 s (448 irreducible k-points) on 4 vCPUs (Intel Xeon), summing to 29 s.", "Together these used 8.3 vCPU-minutes."]}}